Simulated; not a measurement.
{"title": "Selective deposition: MoCl₅ [molybdenum pentachloride] on a layer of the inhibitor AcOH [acetic acid] on amorphous Si₃N₄ with 4.3 NH₂ and 4.3 NH per nm²", "layer": {"each_molecule_binds_by": "AcOH + NH₂* → C₂H₃O₂* + NH₃", "molecules_in_the_full_cell": 5, "molecules_per_nm2": 4.3, "note": "The layer is taken as given here, whether or not it would form and last at a process's temperature."}, "notation": "A star marks what is bound to the surface, and an inhibitor's group is written as its formula in square brackets.", "series": [{"series": "Selective deposition: MoCl₅ [molybdenum pentachloride] on a layer of AcOH [acetic acid] on each surface", "what_changes": "the surface"}, {"series": "Selective deposition: each precursor on a layer of AcOH [acetic acid] on amorphous Si₃N₄ with 4.3 NH₂ and 4.3 NH per nm²", "what_changes": "the precursor"}, {"series": "Selective deposition: MoCl₅ [molybdenum pentachloride] on a layer of each inhibitor on amorphous Si₃N₄ with 4.3 NH₂ and 4.3 NH per nm²", "what_changes": "the inhibitor"}], "method": {"slab": "The slab was cut from a glass that learned NEP potentials quenched from the melt, and that r²SCAN+rVV10 relaxed to zero stress. Its lower part is held, and the cut bonds there are capped with H. The learned PET-MAD-S 1.6 annealed both the glass and the slab's top, and r²SCAN+rVV10 then chose among several forms. Learned potentials proposed the layer's packing. For this record DFT relaxed all but the 39 held atoms of the slab's 125 (Si₃₁C₁₀H₃₃N₄₁O₁₀), in a periodic cell of 10.73 by 10.87 Å at 87° (1.16 nm²) that is 27.5 Å high. Those atoms and that height are the full layer's.", "dft": "Plane-wave PAW DFT, with a cutoff of 540 eV (around which the plane waves fade out), the Γ point alone, Gaussian smearing of 0.01 eV and a dipole correction. Each gas is one molecule in a box, at the same cutoff. Structures were converged on r²SCAN+rVV10's own forces, to 0.05 eV/Å, or at worst 0.1, unless a doubt says otherwise, by our optimiser, in which a learned potential only chooses the next point. Each energy is then a single point with a search for lower electronic states, magnetic ones included. The values in HSE06-D3(BJ), optB88-vdW and rev-vdW-DF2 are such single points on r²SCAN+rVV10's structures, and not those methods' own minima or saddles.", "search": "The structures were proposed by the potential PET-MAD (PET-MAD-S 1.6, learned from r²SCAN without spin), with D3(BJ) added. For binding, the whole precursor was dropped on the layer from up to 32 starts, and the lowest were briefly annealed with the layer. A reaction's own start counts as bound too, unless the potential's way in to it has a hump that would hinder it. A lower start behind such a hump is noted, or listed as a reaction if it binds by over 1.8 eV. Each search's energies count from the lowest, in DFT, of a few forms of the layer alone, among them any lower one that it had itself made. These reactions were searched, unless a note says otherwise: the sort that is fastest on the clean face and up to two others, at the roomiest places that the layer leaves, and the likeliest of a few sorts of attack on the inhibitor. For each, the precursor was lowered into the layer from up to 32 starts, held with its bonds half made, and annealed. The lowest structures were climbed to saddles, or scanned along those bonds. Where the top was low, the precursor was also drawn back out by stages, to look for a higher point on its way in. DFT then converged the best path's top and its products, but didn't follow the path between them. A saddle has a negative curvature in DFT along the reacting bonds, and may have soft unstable motions besides. Where none was reached, the top is a structure that springs held, without the springs' energy, which can lie above or below the true saddle. Where the way in has a top too, the values are for the one whose free energy at 500 K is estimated to be higher, and each rate takes whichever is higher by its own method and temperature. A second learned potential also annealed some of the best structures, and its structure is used where DFT found that clearly lower. A lower pose or path, or another reaction altogether, may exist.", "warnings": "The optimiser's points go through the program's interface for dynamics, which can warn of a trajectory's energy whenever the search jumps to an unrelated structure. A real change of electronic state at a given structure shows against its single point, and is then listed as a doubt.", "states": "All of these are r²SCAN+rVV10's, unless a key names another method. An atom's number is its place in the cell, and a bonded neighbour is any atom within about 1.3 times the sum of the covalent radii, which at a saddle can be a mere contact. Energies count from the surface before the step, with any arriving gas far away. Atoms' moments are Hirshfeld's. A slab's gap and edges are those of the whole thin slab at its k-points, surface states and underside included, so they aren't the material's own. The dipole is the whole cell's, and is positive where its positive end is on top. The room above a site is the mean distance to the inhibitors' nearest heavy atom from points 1.5, 3 and 4.5 Å above it, each counted up to 6 Å. Positions are those of the precursor and the atoms that hold it, with the vacuum along +z.", "rates": "Rates are by transition-state theory, from each named method's energies on r²SCAN+rVV10's structures, with a value for each temperature. The spread is the range of the methods' logarithms. rev-vdW-DF2 and optB88-vdW are close kin, so their agreement shows little. Gases are ideal, with their translation, rigid rotation, symmetry number and spin. Vibrations from the clean face are r²SCAN+rVV10's harmonic ones for the same sort of state without the inhibitor, so they leave out any entropy that crowding takes. Estimated vibrations come from a rule of ours, which turns a gas's rigid motions into soft vibrations and is fitted to calculated ones, so their prefactors are only typical ones. On 919 calculated states, most of them outside that fit, it misses the free energy's thermal part by 12% on average (about 13-fold in a rate at 280 °C), and by far more with bulky ligands, so it's shifted to match a like calculated state where there is one. Every site is taken to cover 0.2 nm², to match the calculated one, to ignore its neighbours and to trap each molecule that strikes it while it's empty. Desorption follows from that by detailed balance. “At once” marks a constant over kT/h, about 10¹³ s⁻¹, where this theory fails and no spread is given. A reaction's rate is how fast an unreacted site is converted for good, if that were its only reaction. A product can fall back until its by-product leaves, or until a further step uses it up, which is assumed to take a second. Only the time that a site spends unreacted is counted, so a rate can exceed that step's. The rate includes the wait for a molecule, so it can't exceed the collisions, and methods that all reach that limit may still differ on the barrier. Tunnelling, other conformers and a weakly bound molecule's free gliding are left out, so the spread isn't the whole error. These are single steps on an ideal face, and not rates of growth."}, "known_errors": ["This method's transition states missed our check against measurements: r²SCAN+rVV10 put 18 of 19, mostly of small molecules on silicon and metals, lower against the gas than experiments do, and was off by 0.38 eV on average (76% of their mean size, or 3.7 decades in a rate at 250 °C), and rev-vdW-DF2 by 0.30 eV (59%). A second check judged r²SCAN+rVV10's mean errors by pass marks that we fixed beforehand. Its measurements are mostly of small molecules, and its desorptions mostly of weakly bound ones, near 200 K. The 55 free-energy barriers to desorption from metals were 22% off, mostly too high, which passes, but is no better than guessing one value for all (rev-vdW-DF2 was 30% off, mostly too low, and misses). Without Au and Ag r²SCAN+rVV10's error is 32%, which would miss. The 31 on bare oxides and graphite were 18% off, which passes (rev-vdW-DF2 was 29% off, and misses). The 20 prefactors of desorption were 1.5 decades off, mostly too high, which only just passes, but is no better than guessing one value for all. The 16 free-energy barriers to a first reaction on metals were 26% off, mostly too low, which misses (rev-vdW-DF2 was 26% off, mostly too low, and misses). The 14 free-energy barriers to a layer's decomposition on metals were 51% off, mostly too high, which misses, and is no better than guessing one value for all (rev-vdW-DF2 was 50% off, and misses). The worst was four times too high, in a perfect layer that left its fragments no free site, and 3 more layers gave no value. The 10 chances that a precursor reacts at a collision were 4.2 decades off, too high in 8, which misses, and is no better than guessing one value for all (rev-vdW-DF2 was 4.0 decades off, too high in 8, and misses). About half of those references are our estimates from the dose that saturates a face, whereas the calculation is for its best site. The 12 chances that H₂ or CH₄ reacts at a collision with a metal were 1.6 decades off, too high in 12, which passes (rev-vdW-DF2 was 1.0 decades off, too high in 10, and passes). The 43 full layers' densities were 27% off, which misses. On metals the outcome was right for 42 of 43 molecules that react on heating, and 18 of 27 that leave whole, which misses. Another 5 of its slowest cases hadn't ended. No rate was checked for a precursor of Mo, Ru or Hf, on a native oxide, or for any precursor on a layer.", "The layer is one packing in a small periodic cell, on an ideal slab, and a missing molecule repeats in every cell. A real layer has a range of gaps, and boundaries and dirt, and can spread aside to make room. A co-reactant can also change it, as by hydrolysing a silane's remaining ligands. So these numbers don't say whether a real film grows. No barrier in a layer has been checked against a measurement.", "Forty cases on layers were searched again, from another seed and with twice the effort. In r²SCAN+rVV10, 76 bound states moved by 0.06 eV on average (5% of the binding), and three were lower by 0.2 to 0.9 eV. 126 reactions' tops moved by 0.15 eV (13% of their mean distance from the gas's level): 12 were lower by 0.2 to 1.3 eV, and 14 higher by 0.2 to 1.0. So the fastest rate at 250 °C moved over a hundredfold on 17 of 75 faces. Both searches share their potentials and their rules for sites, and can miss the same path.", "Outside the rates, energies are electronic ones, extrapolated to no smearing, with no zero-point, thermal or entropy terms and no spin–orbit coupling. They hold for this slab and coverage, and the slab's size wasn't varied for this case.", "These are calculated steps on ideal slabs, and no forecast of whether or where a film grows, even where the methods agree. A rule that we built on such steps called 22 of 50 published cases of selective deposition rightly (44%), where always saying “no selectivity” gets 25.", "The Si₃N₄ slab isn't in its lowest form. The values here count from the slab as it was prepared, unless they say otherwise."], "doubts": ["This is one patch of 1.2 nm² of one glass, whose sites differ from each other and from other patches'. Its top has tetrahedra that share an edge, which may be unusually reactive."], "on_the_full_layer": {"the_layer_alone": {"room_above_the_roomiest_site_Å": 3.1, "gap_eV": {"r²SCAN+rVV10": 3.98, "HSE06-D3(BJ)": 4.91}, "band_edges_from_the_vacuum_eV": {"r²SCAN+rVV10": {"highest_filled": -5.24, "lowest_empty": -1.26}, "HSE06-D3(BJ)": {"highest_filled": -5.87, "lowest_empty": -0.96}}, "dipole_e_Å": 0.0}, "binding": {"value": {"quantity": "adsorption energy of the whole precursor, which is negative where it binds", "eV": {"r²SCAN+rVV10": -0.86, "HSE06-D3(BJ)": -0.87, "optB88-vdW": -0.89, "rev-vdW-DF2": -0.73}, "agreement": "The slab's 4 methods with dispersion agree on the sign, and span 0.16 eV, or 19% of r²SCAN+rVV10's value."}, "held_by": "bonding of its Mo to an inhibitor's O", "shortest_distances_Å": {"its Mo to an inhibitor's O": 2.23}, "height_of_its_Mo_above_the_undisturbed_layer's_highest_heavy_atom_Å": 2.3, "bader_charge_of_the_bound_molecule_e": -0.08}, "reactions": [{"sort": "exchange of its Cl with the face's N–H", "equation": "N–H* + MoCl₅ → N–MoCl₄* + HCl"}, {"sort": "an attack at the O that anchors the inhibitor, with a ligand going to the face's Si", "equation": "[C₂H₃O₂]* + MoCl₅ → Cl* + [C₂H₃O₂]MoCl₄"}], "not_searched": ["The clean face's reaction MoCl₅ → MoCl₅*, with new covalent bonds wasn't searched here."], "rates": {"celsius": [250, 400, 550], "gas_pressure_Pa": 10, "log10_collisions_with_a_site_per_second": [4.1, 4.1, 4.0], "the_whole_molecule": {"vibrations": "estimated", "entropy_of_adsorption_J_per_mol_K_at_400_C_and_1_bar": -214, "desorption": {"log10_prefactor_per_second_at_400_C": 19.1, "arrhenius_activation_energy_eV_at_400_C": {"r²SCAN+rVV10": 0.81, "optB88-vdW": 0.84, "HSE06-D3(BJ)": 0.82}, "log10_rate_constant_per_second": {"r²SCAN+rVV10": [11.2, 13.0, "at once"], "rev-vdW-DF2": [12.5, "at once", "at once"], "optB88-vdW": [10.9, 12.7, "at once"], "HSE06-D3(BJ)": [11.1, 12.9, "at once"], "spread": [1.6, null, null]}}, "log10_share_of_sites_taken_if_it_did_not_react": {"r²SCAN+rVV10": [-7.1, -8.9, -10.0], "rev-vdW-DF2": [-8.4, -9.9, -10.9], "optB88-vdW": [-6.8, -8.7, -9.8], "HSE06-D3(BJ)": [-7.0, -8.8, -10.0], "spread": [1.6, 1.2, 1.1]}}, "reactions": [{"equation": "N–H* + MoCl₅ → N–MoCl₄* + HCl"}, {"equation": "[C₂H₃O₂]* + MoCl₅ → Cl* + [C₂H₃O₂]MoCl₄, where the inhibitor's group is in square brackets", "vibrations": "estimated", "over_its_transition_state_from_the_bound_molecule": {"log10_prefactor_per_second_at_400_C": 13.2, "log10_rate_constant_per_second": {"r²SCAN+rVV10": [-7.0, -2.5, 0.4], "rev-vdW-DF2": [-5.9, -1.6, 1.1], "optB88-vdW": [-5.2, -1.1, 1.5], "HSE06-D3(BJ)": [-8.2, -3.4, -0.4], "spread": [3.0, 2.3, 1.9]}}, "log10_rate_per_site_per_second_if_it_were_the_only_reaction": {"r²SCAN+rVV10": [-14.1, -11.4, -9.7], "rev-vdW-DF2": [-14.3, -11.5, -9.8], "optB88-vdW": [-12.0, -9.8, -8.3], "HSE06-D3(BJ)": [-15.2, -12.3, -10.4], "spread": [3.2, 2.5, 2.1]}}]}}, "on_the_layer_with_one_molecule_missing": {"the_layer_alone": {"room_above_the_roomiest_site_Å": 3.6, "gap_eV": {"r²SCAN+rVV10": 4.02, "HSE06-D3(BJ)": 4.93}, "band_edges_from_the_vacuum_eV": {"r²SCAN+rVV10": {"highest_filled": -5.16, "lowest_empty": -1.15}, "HSE06-D3(BJ)": {"highest_filled": -5.79, "lowest_empty": -0.87}}, "dipole_e_Å": 0.08}, "binding": {"value": {"quantity": "adsorption energy of the whole precursor, which is negative where it binds", "eV": {"r²SCAN+rVV10": -1.32, "HSE06-D3(BJ)": -1.32, "optB88-vdW": -1.4, "rev-vdW-DF2": -1.14}, "agreement": "The slab's 4 methods with dispersion agree on the sign, and span 0.26 eV, or 20% of r²SCAN+rVV10's value."}, "held_by": "bonding of its Mo to an inhibitor's O and hydrogen bonding of its Cl to the face's H", "shortest_distances_Å": {"its Cl to the face's H": 2.49, "its Mo to an inhibitor's O": 2.12}, "height_of_its_Mo_above_the_undisturbed_layer's_highest_heavy_atom_Å": 0.5, "bader_charge_of_the_bound_molecule_e": -0.15}, "reactions": [{"sort": "exchange of its Cl with the face's N–H", "equation": "N–H* + MoCl₅ → N–MoCl₄* + HCl"}, {"sort": "an attack at the O that anchors the inhibitor, with a ligand going to the face's Si", "equation": "[C₂H₃O₂]* + MoCl₅ → Cl* + [C₂H₃O₂]MoCl₄"}], "not_searched": ["The clean face's reaction MoCl₅ → MoCl₅*, with new covalent bonds wasn't searched here."], "rates": {"celsius": [250, 400, 550], "gas_pressure_Pa": 10, "log10_collisions_with_a_site_per_second": [4.1, 4.1, 4.0], "the_whole_molecule": {"vibrations": "estimated", "entropy_of_adsorption_J_per_mol_K_at_400_C_and_1_bar": -214, "desorption": {"log10_prefactor_per_second_at_400_C": 19.1, "arrhenius_activation_energy_eV_at_400_C": {"r²SCAN+rVV10": 1.27, "rev-vdW-DF2": 1.09, "optB88-vdW": 1.36, "HSE06-D3(BJ)": 1.27}, "log10_rate_constant_per_second": {"r²SCAN+rVV10": [6.8, 9.6, 11.3], "rev-vdW-DF2": [8.5, 10.9, 12.4], "optB88-vdW": [6.0, 8.9, 10.8], "HSE06-D3(BJ)": [6.8, 9.6, 11.3], "spread": [2.5, 2.0, 1.6]}}, "log10_share_of_sites_taken_if_it_did_not_react": {"r²SCAN+rVV10": [-2.7, -5.5, -7.2], "rev-vdW-DF2": [-4.4, -6.8, -8.3], "optB88-vdW": [-1.8, -4.8, -6.7], "HSE06-D3(BJ)": [-2.7, -5.5, -7.2], "spread": [2.6, 2.0, 1.6]}}, "reactions": [{"equation": "N–H* + MoCl₅ → N–MoCl₄* + HCl"}, {"equation": "[C₂H₃O₂]* + MoCl₅ → Cl* + [C₂H₃O₂]MoCl₄, where the inhibitor's group is in square brackets", "vibrations": "estimated", "over_its_transition_state_from_the_bound_molecule": {"log10_prefactor_per_second_at_400_C": 13.2, "log10_rate_constant_per_second": {"r²SCAN+rVV10": [-9.7, -4.6, -1.4], "rev-vdW-DF2": [-7.6, -2.9, 0.0], "optB88-vdW": [-7.7, -3.0, -0.1], "HSE06-D3(BJ)": [-9.6, -4.5, -1.3], "spread": [2.1, 1.7, 1.4]}}, "log10_rate_per_site_per_second_if_it_were_the_only_reaction": {"r²SCAN+rVV10": [-12.4, -10.1, -8.6], "rev-vdW-DF2": [-11.9, -9.7, -8.3], "optB88-vdW": [-9.5, -7.9, -6.8], "HSE06-D3(BJ)": [-12.2, -10.0, -8.5], "spread": [2.9, 2.2, 1.8]}}]}}, "run_times": ["annealing of the layer with the learned potential PET-MAD and D3(BJ), 2 runs (121 to 125 atoms): 413 to 1,062 s each on 16 vCPUs (AMD EPYC).", "search for the precursor's poses on the layer with the learned potential PET-MAD and D3(BJ), 2 runs (127 to 131 atoms): 696 to 808 s each on 16 vCPUs (AMD EPYC).", "search for the precursor's reaction in the layer with the learned potential PET-MAD and D3(BJ), 4 runs (127 to 131 atoms): 1,793 to 2,751 s each on 16 vCPUs (AMD EPYC).", "r²SCAN+rVV10 relaxation of a molecule in the DFT code, with the learned potential PET-MAD choosing the steps, 2 runs (2 to 6 atoms): 15 to 104 s each on 8 vCPUs (AMD EPYC).", "r²SCAN+rVV10 single point of a molecule in the DFT code, with a search for lower electronic states, 2 runs (2 to 6 atoms): 16 to 59 s each on 8 vCPUs (AMD EPYC).", "r²SCAN+rVV10 relaxation, with the learned potential PET-MAD choosing the steps, 23 runs (115 to 131 atoms): 20 to 694 s each on 16 vCPUs (AMD EPYC, Intel Xeon).", "anneals by molecular dynamics, and relaxations with a learned potential, and not DFT, 6 runs (127 to 131 atoms): 119 to 146 s each on one shared H100.", "r²SCAN+rVV10 single point, with a search for lower electronic states, 16 runs (115 to 131 atoms): 54 to 335 s each on 16 vCPUs (AMD EPYC, Intel Xeon).", "r²SCAN+rVV10 search for a saddle in the DFT code, with the learned potential PET-MAD choosing the steps, 4 runs (127 to 131 atoms): 487 to 967 s each on 16 vCPUs (AMD EPYC, Intel Xeon).", "search for a free molecule's chelates with the learned potential PET-MAD and D3(BJ), 4 runs (12 atoms): 35 to 72 s each on 8 vCPUs (AMD EPYC).", "r²SCAN+rVV10 relaxation of a molecule in the DFT code, with the learned potential PET-MAD choosing the steps, 4 runs (12 atoms): 111 to 290 s each on 16 vCPUs (AMD EPYC, Intel Xeon).", "r²SCAN+rVV10 single point of a molecule in the DFT code, with a search for lower electronic states, 4 runs (12 atoms): 46 to 54 s each on 16 vCPUs (AMD EPYC, Intel Xeon).", "rev-vdW-DF2 single point, with a search for lower electronic states, 2 runs (121 to 125 atoms): 44 to 51 s each on 16 vCPUs (AMD EPYC).", "optB88-vdW single point, with a search for lower electronic states, 2 runs (121 to 125 atoms): 45 to 51 s each on 16 vCPUs (AMD EPYC).", "HSE06-D3(BJ) single point, with a search for lower electronic states, 2 runs (121 to 125 atoms): 18 to 20 s each on one H200.", "rev-vdW-DF2 single point of a molecule in the DFT code, with a search for lower electronic states, 2 runs (2 to 6 atoms): 15 to 35 s each on 8 vCPUs (AMD EPYC).", "optB88-vdW single point of a molecule in the DFT code, with a search for lower electronic states, 2 runs (2 to 6 atoms): 11 to 36 s each on 8 vCPUs (AMD EPYC).", "HSE06-D3(BJ) single point of a molecule in the DFT code, with a search for lower electronic states, 2 runs (6 to 12 atoms): 12 to 16 s each on one H200.", "HSE06-D3(BJ) single point of a molecule in the DFT code, with a search for lower electronic states (2 atoms): 14 s on 8 vCPUs (AMD EPYC).", "rev-vdW-DF2 single point of a molecule in the DFT code, with a search for lower electronic states, 2 runs (12 atoms): 32 to 37 s each on 16 vCPUs (AMD EPYC).", "optB88-vdW single point of a molecule in the DFT code, with a search for lower electronic states, 2 runs (12 atoms): 39 to 45 s each on 16 vCPUs (AMD EPYC, Intel Xeon).", "rev-vdW-DF2 single points on 7 structures in the DFT code, with a search for lower electronic states, 2 runs (127 to 131 atoms): 882 to 894 s each on 16 vCPUs (AMD EPYC).", "optB88-vdW single points on 7 structures in the DFT code, with a search for lower electronic states, 2 runs (127 to 131 atoms): 756 to 768 s each on 16 vCPUs (AMD EPYC).", "HSE06-D3(BJ) single points on 7 structures in the DFT code, with a search for lower electronic states, 2 runs (127 to 131 atoms): 137 to 148 s each on one H200.", "HSE06-D3(BJ) single point of a molecule in the DFT code, with a search for lower electronic states (12 atoms): 13 s on one H100."]}